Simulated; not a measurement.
{"formula": "K3RhO3", "space_group": "P-1", "property": "Bader charges", "method": {"name": "r²SCAN, with Bader's analysis of the density", "program": "our DFT code", "known_error": "In our tests on over 100 crystals, our DFT code's and VASP's mean charges of an element differed by 0.01 e in the median, and by about 0.3 e at most, in perchlorates, where our DFT code's match a calculation with all the electrons."}, "notes": ["A Bader charge is not an oxidation state: in a salt it's usually smaller, and in an alloy it also counts how the atoms share the space.", "Our own script averages the atoms' charges, and gives any maximum of the density on a bond between two like atoms of a non-metal or metalloid to those atoms.", "The remaining notes are on the crystal's structure and ground state.", "In our tests on compounds of Rh, Ir, Pd, Pt or Au with oxygen or a halogen, the gap in r²SCAN was typically 30 to 50% narrower than HSE06's, which may itself be too wide."], "caution": "The crystal's structure or ground state is in some doubt; see the notes after the results.", "structure": {"cell": {"a": 6.172, "b": 6.405, "c": 7.314, "alpha": 83.81, "beta": 101.08, "gamma": 100.96}, "sites": [["K", "2i", 0.2688, 0.1784, 0.4549], ["K", "2i", 0.2618, 0.1835, 0.9464], ["K", "2i", 0.2465, 0.6368, 0.2344], ["Rh", "2i", 0.2766, 0.7381, 0.7529], ["O", "2i", 0.0338, 0.7469, 0.8621], ["O", "2i", 0.3294, 0.5016, 0.6607], ["O", "2i", 0.4906, 0.98, 0.7505]], "relaxed_in": "r²SCAN", "starting_structure": "a calculated one from the Open Quantum Materials Database"}, "values": {"mean_charges_e": {"K": 0.82, "Rh": 0.84, "O": -1.1}, "mean_basin_volumes_Å3": {"K": 20.4, "Rh": 23.8, "O": 17.7}}, "ground_state": {"method": "r²SCAN", "program": "our DFT code", "energy_above_hull_meV_per_atom": 51, "magnetic_order": "none"}, "notes_on_the_results": {"notes": ["The remaining notes are on the crystal's structure and ground state.", "The crystal's relaxation moved far from the starting structure.", "Started from a learned potential's guess instead, DFT relaxes the crystal into another form, with space group Cmcm and 19.43 Å³ per atom, which is 34 meV per atom lower, and which the energy above the hull doesn't count."]}, "run_times": {"this_property": ["Our DFT code, r²SCAN single point with Bader charges (14 atoms, 144 k-points): 14 s on 16 vCPUs (Intel Xeon)."]}}